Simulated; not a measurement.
{"formula": "TiAlSi", "space_group": "Cmcm", "property": "plasma frequency and Fermi velocity", "method": {"name": "r²SCAN", "program": "The DFT code and BoltzTraP2 26.3.1", "known_error": "In our tests on 28 metals, its plasma frequencies missed the measured ones by 13% in the median and were mostly too high, most of all in the magnets Fe and FeSn, at 1.7 and 2.6 times the measured."}, "notes": ["BoltzTraP2 interpolated the bands from 384 irreducible k-points. The sums over the Fermi surface are at 300 K, without spin–orbit coupling. The plasma frequency is Drude's, unscreened. All electrons are taken to have one mean free path λ, which isn't calculated. Correlations that make electrons heavier are left out."], "values": {"plasma_frequency_eV": 4.42, "rms_fermi_velocity_1e5_m_per_s": 5.57, "resistivity_times_mean_free_path_1e-16_ohm_m2": 15.2, "lowest_plasma_frequency_eV": 3.26, "highest_plasma_frequency_eV": 5.41, "resistivity_times_mean_free_path_along_best_axis_1e-16_ohm_m2": 10.2, "resistivity_times_mean_free_path_along_worst_axis_1e-16_ohm_m2": 27.9}, "structure": {"cell": {"a": 3.724, "b": 13.15, "c": 3.644}, "sites": [["Ti", "4c", 0, 0.0874, 0.25], ["Al", "4c", 0, 0.7499, 0.25], ["Si", "4c", 0, 0.4312, 0.25]], "relaxed_in": "r²SCAN", "starting_structure": "a calculated one from the Alexandria database"}, "ground_state": {"method": "r²SCAN", "program": "dft", "energy_above_hull_meV_per_atom": 55, "magnetic_order": "none"}, "notes_on_the_results": {"notes": ["The plasma frequency is 5.41 eV along c, 4.34 along a and 3.26 along b, with a root mean square of 4.42. On their own k-mesh, these sums have 0.36 states per eV and atom at the Fermi level.", "The resistivity times λ is 10.2 × 10⁻¹⁶ Ω m² along c, 15.9 along a and 27.9 along b, with a harmonic mean of 15.2."]}, "run_times": {"this_property": ["r²SCAN single point with band energies, 2 runs (6 atoms, 512 k-points): 11 s (bands at 162 k-points) and 13 s (bands at 320 k-points) on 4 vCPUs (AMD EPYC).", "r²SCAN single point with band energies (6 atoms, 512 k-points, bands at 384 k-points): 5 s on 16 vCPUs (AMD EPYC).", "BoltzTraP2, band interpolation and Boltzmann transport, 2 runs (6 atoms, 4 bands): 6 s (162 irreducible k-points) and 6 s (384 irreducible k-points) on 4 vCPUs (AMD EPYC).", "Together these used 3.7 vCPU-minutes."]}}